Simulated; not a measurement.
{"formula": "BaHI3O9", "space_group": "P2_1/c", "property": "electric field gradients and quadrupole couplings", "method": {"name": "r²SCAN", "program": "dft", "known_error": "In our tests on 74 crystals, 83 quadrupole couplings of various elements lay typically 10% from the measured ones, and within 25% four times in five, though small ones can be far off."}, "notes": ["The gradients are for atoms at rest. Vzz is the tensor's principal value of largest size. A coupling is the size of eQVzz/h, for the isotope's tabulated quadrupole moment Q (Stone, IAEA, INDC(NDS)-0833, 2021). A site's number counts its element's sites in the structure's order.", "Spin–orbit coupling is left out, which can move the gradients at and beside I. In our tests it moved some heavy elements' by next to nothing, and Bi's in Bi₂Se₃ by over half.", "Our tests had no ²H. Where water or a CH₃, NH₃ or NH₄ group turns, a measured coupling is an average, and can be far smaller.", "The remaining notes are on the crystal's structure and ground state.", "The gap in r²SCAN is typically 20 to 30% too narrow, by our tests.", "With spin–orbit coupling a gap in r²SCAN is usually too narrow, so it needn't be nearer the real one than the gap without."], "caution": "Some of these results are doubtful; see the notes after them.", "structure": {"cell": {"a": 7.793, "b": 8.038, "c": 13.849, "beta": 92.76}, "sites": [["Ba", "4e", 0.1513, 0.2041, 0.001], ["H", "4e", 0.2817, 0.6635, 0.6759], ["I", "4e", 0.0299, 0.5095, 0.2318], ["I", "4e", 0.3219, 0.6696, 0.9667], ["I", "4e", 0.4335, 0.2054, 0.2715], ["O", "4e", 0.0071, 0.1889, 0.6701], ["O", "4e", 0.0527, 0.5469, 0.6526], ["O", "4e", 0.1623, 0.1031, 0.3287], ["O", "4e", 0.1804, 0.5526, 0.0415], ["O", "4e", 0.2329, 0.6277, 0.4874], ["O", "4e", 0.3375, 0.7019, 0.7367], ["O", "4e", 0.3378, 0.1005, 0.8045], ["O", "4e", 0.4031, 0.2152, 0.1421], ["O", "4e", 0.485, 0.1758, 0.4524]], "relaxed_in": "r²SCAN", "starting_structure": "a measured one from the Crystallography Open Database"}, "values": {"sites": {"Ba": {"Vzz_1e21_V_per_m2": -5.87, "asymmetry": 0.67, "isotope": "137Ba", "quadrupole_coupling_size_MHz": 33.5, "highest_NQR_line_MHz": 17.9}, "H": {"Vzz_1e21_V_per_m2": 3.71, "asymmetry": 0.06, "isotope": "2H", "quadrupole_coupling_size_MHz": 0.256, "highest_NQR_line_MHz": 0.196}, "I1": {"Vzz_1e21_V_per_m2": -55.4, "asymmetry": 0.19, "Vzz_axis": "at 57° to its shortest bond (to O)", "isotope": "127I", "quadrupole_coupling_size_MHz": 922, "highest_NQR_line_MHz": 275}, "I2": {"Vzz_1e21_V_per_m2": -54.3, "asymmetry": 0.12, "Vzz_axis": "at 59° to its shortest bond (to O)", "isotope": "127I", "quadrupole_coupling_size_MHz": 903, "highest_NQR_line_MHz": 270}, "I3": {"Vzz_1e21_V_per_m2": -58.3, "asymmetry": 0.48, "Vzz_axis": "at 44° to its shortest bond (to O)", "isotope": "127I", "quadrupole_coupling_size_MHz": 971, "highest_NQR_line_MHz": 280}, "O1": {"Vzz_1e21_V_per_m2": 14.5, "asymmetry": 0.14, "isotope": "17O", "quadrupole_coupling_size_MHz": 8.97, "highest_NQR_line_MHz": 2.68}, "O2": {"Vzz_1e21_V_per_m2": 15.0, "asymmetry": 0.08, "isotope": "17O", "quadrupole_coupling_size_MHz": 9.29, "highest_NQR_line_MHz": 2.78}, "O3": {"Vzz_1e21_V_per_m2": 13.8, "asymmetry": 0.41, "isotope": "17O", "quadrupole_coupling_size_MHz": 8.54, "highest_NQR_line_MHz": 2.48}, "O4": {"Vzz_1e21_V_per_m2": 14.1, "asymmetry": 0.09, "isotope": "17O", "quadrupole_coupling_size_MHz": 8.72, "highest_NQR_line_MHz": 2.61}, "O5": {"Vzz_1e21_V_per_m2": 14.5, "asymmetry": 0.13, "isotope": "17O", "quadrupole_coupling_size_MHz": 8.95, "highest_NQR_line_MHz": 2.68}, "O6": {"Vzz_1e21_V_per_m2": -13.0, "asymmetry": 0.94, "isotope": "17O", "quadrupole_coupling_size_MHz": 8.06, "highest_NQR_line_MHz": 2.15}, "O7": {"Vzz_1e21_V_per_m2": 15.6, "asymmetry": 0.12, "isotope": "17O", "quadrupole_coupling_size_MHz": 9.65, "highest_NQR_line_MHz": 2.89}, "O8": {"Vzz_1e21_V_per_m2": 13.6, "asymmetry": 0.27, "isotope": "17O", "quadrupole_coupling_size_MHz": 8.45, "highest_NQR_line_MHz": 2.5}, "O9": {"Vzz_1e21_V_per_m2": 13.9, "asymmetry": 0.08, "isotope": "17O", "quadrupole_coupling_size_MHz": 8.6, "highest_NQR_line_MHz": 2.58}}}, "ground_state": {"method": "r²SCAN", "program": "dft", "energy_above_hull_meV_per_atom": 0, "magnetic_order": "none"}, "notes_on_the_results": {"notes": ["By Löwdin's projections, I1's p orbital along the axis of Vzz holds 1.17 electrons, and the two across it 0.83 each on average; I2's p orbital along the axis of Vzz holds 1.18 electrons, and the two across it 0.84 each on average; I3's p orbital along the axis of Vzz holds 1.13 electrons, and the two across it 0.85 each on average. These counts move charge from anions to cations, so they compare only between sites with like neighbours, and to about 0.03 electron. In our tests such counts followed large changes of a gradient, but not always those of about 10%.", "Where the asymmetry is near 1, Vzz's sign and axis say little.", "The remaining notes are on the crystal's structure and ground state.", "The ground state's band edges weren't searched for again with spin–orbit coupling, so its gap with that may be too wide."]}, "run_times": {"this_property": ["r²SCAN single point with electric field gradients (56 atoms, 48 k-points): 34 s on 16 vCPUs (AMD EPYC).", "r²SCAN single point (56 atoms, 48 k-points): 64 s on 16 vCPUs (AMD EPYC).", "Together these used 26 vCPU-minutes."]}}